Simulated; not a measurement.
{"formula": "Hf2CrPt", "space_group": "P4/mmm", "property": "magnetic ground state among collinear orders", "method": {"name": "r²SCAN", "program": "dft", "known_error": "On metals of V to Ni other than oxides and halides in our tests, it told rightly whether a magnet has a net moment or is an antiferromagnet in 82 of 96, made strong magnets' net moments 14% too large on average, and gave moments to 13 of 22 that have no magnetic order. Its competing phases and elements may have used any of our builds. Put on one zero, their energies agreed within 0.13 meV per atom in nine of ten, but about one magnetic run in fifty ended in another state."}, "notes": ["The moments are spins alone, and a site's is that within a sphere whose radius is about 0.4 of its atom's shortest bond.", "The values with spin–orbit coupling rest on a further run, with no atom moved and the spins started along c. All the others leave it out.", "Moments that are too large can reverse the polarisation's sign, as they do in iron.", "r²SCAN puts the magnetic metals Cr, Fe and Co too low in energy beside many of their compounds, so one that has been made can seem unstable, most of all where that element is among its competing phases.", "In our tests r²SCAN made most magnetic metals' net moments too large, a few by over half. A weak moment can be several times too large, and even a large one may not be real."], "caution": "Some of these results are doubtful; see the notes after them.", "structure": {"cell": {"a": 3.28, "c": 6.412}, "sites": [["Hf", "2g", 0, 0, 0.2409], ["Cr", "1c", 0.5, 0.5, 0], ["Pt", "1d", 0.5, 0.5, 0.5]], "relaxed_in": "r²SCAN", "starting_structure": "a calculated one from the Alexandria database"}, "values": {"magnetic_order": "ferromagnetic", "kind_of_order_is_decided_in_this_method": true, "net_moment_μB_per_formula_unit": 0.7, "magnetisation_T": 0.12, "site_moments_μB": {"Hf": -0.15, "Cr": 1.19}, "spin_polarisation_at_fermi_level_percent": -50, "with_spin_orbit": {"sizes_of_spin_moments_μB": {"Cr": 1.22}, "net_spin_moment_μB_per_formula_unit": 0.76}, "without_it_on_the_same_k_points": {"sizes_of_spin_moments_μB": {"Cr": 1.2}, "net_spin_moment_μB_per_formula_unit": 0.73}, "list_of_orders": [{"order": "parallel spins", "energy_meV_per_magnetic_atom": 0}, {"order": "spins opposed in none of the Cr–Cr pairs at 3.28 Å and all at 6.42 Å", "energy_meV_per_magnetic_atom": 8.5}, {"order": "spins opposed in 1/4 of the Cr–Cr pairs at 3.28 Å and none at 6.42 Å", "energy_meV_per_magnetic_atom": 48}, {"order": "spins opposed in half of the Cr–Cr pairs at 3.28 Å and none at 6.42 Å", "energy_meV_per_magnetic_atom": 53}, {"order": "spins opposed in all of the Cr–Cr pairs at 3.28 Å and all at 6.42 Å (0.6 μB on Cr)", "energy_meV_per_magnetic_atom": 107}]}, "ground_state": {"method": "r²SCAN", "program": "dft", "energy_above_hull_meV_per_atom": 126}, "notes_on_the_results": {"notes": ["By their coarse meshes of k-points, the list's energies can be several meV off.", "The polarisation is averaged over about 0.1 eV, and is negative since it favours the minority spin.", "This is the lowest state found from 12 collinear starts. The list's distances and energies, per Cr, are from rougher runs with fewer k-points, on the structure relaxed from parallel spins. With the two compared states relaxed and with the full k-points, the best other state lies 13.0 meV per Cr higher. The list leaves out further states, from +56 up."]}}